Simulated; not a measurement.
{"material": "Im-3m Fe(110) on P4/nmm ZrSiS(001)", "family": "joints between two conductors", "design": {"substrate": "ZrSiS", "film": "Fe", "fit": 1}, "method": "One abrupt interface between two stoichiometric slabs in vacuum, at 0 K, with the film strained to the substrate. Indices are on the axes of each space group's standard setting. Each crystal was relaxed beforehand in r²SCAN+rVV10 in VASP. The learned potential PET-MAD ranked its faces and endings, and with D3 chose the arrangement, and but for magnetic metals and some other magnets set the film's thinning and inner displacements and each slab's far face, which DFT holds as they are. r²SCAN+rVV10 in our DFT code (PAW, 480 eV, dipole correction) relaxed up to 6 Å on each side of the interface, and the same atoms of each slab alone, for up to three pairs of endings. The values are those of the pair with the highest work of separation less the cost of its two cuts, which is the potential's less what the bare slabs gain in DFT.", "check_against_measurements": {"summary": "The works were compared with published values for 30 pairs. The 6 pairs of solid elements, whose values rest on estimated surface energies, were 0.27 J/m² off (root mean square), but the 24 of a metal on a carbide, nitride or boride, mostly measured as liquid drops and then raised by 28% (the median by which the solid metals' calculated surface energies exceed their liquids' measured surface tensions), were 1.3 J/m² too high on average, and their differences hardly beat predicting none (1.15 against 1.26 J/m²). The work functions of 41 faces, nearly all of elements, were 0.31 eV off, and 0.11 eV too low on average. Works between other compounds, and the distance, are unchecked. About a fifth of the library was added after this comparison: most of its magnets, ordered alloys and semimetals, every crystal of over 24 atoms, and those with Pr, Nd or a noble gas.", "properties": {"work of separation": {"bar": "missed, with an error in a change of 1.18 J/m², against a bar of 0.45 and 1.44 for predicting no change", "least_change_taken_as_resolved": "1.45 J/m²"}, "contact potential": {"bar": "missed, with an error in a change of 0.41 eV, against a bar of 0.30 and 0.82 for predicting no change", "least_change_taken_as_resolved": "0.45 eV"}}}, "warnings": ["Nothing tests how far the two crystals would react in time, or whether this interface could be grown. Other faces, endings or oxygen contents can give very different values."], "caution": "Some of these results are doubtful; see the notes after them.", "substrate": {"formula": "ZrSiS", "space_group": "P4/nmm", "lattice_lengths_A": [3.544, 3.544, 8.116], "face": "(001)", "cells_in_the_ending": 1, "outer_planes_before_relaxing": "S, Zr at 0.9 Å", "on_the_relaxed_bare_face": "each element's outermost atom lies at a depth of 0.0 Å for S, 1.0 Å for Zr and 3.1 Å for Si", "bare_work_function_eV": 4.79}, "film": {"formula": "Fe", "space_group": "Im-3m", "lattice_lengths_A": [2.855, 2.855, 2.855], "face": "(110)", "cells_in_the_ending": 1, "outer_planes_before_relaxing": "Fe, Fe at 2.0 Å", "note": "The lattice lengths are the unstrained crystal's, and the bare levels the strained film's.", "bare_work_function_eV": 5.1}, "fit": "9 cells of Fe(110) on 4 of ZrSiS(001), with [1-1-1] along [100], in 50.2 Å² and 102 atoms; the film is strained by +1.4% and −4.5% in the plane and +1.7% along its normal", "values": {"work_of_separation_J_per_m2": 2.1, "shortest_distance_across_A": 2.21, "contact_potential_eV": 0.31}, "standard_errors": {}, "definitions": {"work_of_separation_J_per_m2": "The energy to part the interface into two relaxed slabs, with the film still strained.", "shortest_distance_across_A": "The shortest distance between an atom of the substrate and one of the film.", "contact_potential_eV": "The film's work function less the substrate's, on the bare faces that join."}, "search": ["the learned potential PET-MAD, with D3's dispersion, relaxed 32 placings, and has a work of separation of 2.84 J/m² for this one", "ZrSiS ends, before relaxing and in one cell of its face, in S, Zr at 0.9 Å", "the potential has no spin, and was given Cr in place of Fe", "in the search, ferromagnetic Fe kept its bulk's structure throughout"], "other_endings": [], "bonding": "shortest distance across 2.21 Å (Fe–S, the film's atom first); contacts within 1.17 times their covalent radii and 0.7 Å of both atoms' shortest: Fe–S 19.9 per nm² at 2.21–2.62 Å, Fe–Zr 4.0 per nm² at 3.05–3.06 Å", "structure": {"cell_A": [[7.088, 0.0, 0.0], [0.0, 7.088, 0.0], [0.0, 0.0, 40.32]], "symbols": "S Zr Si Si Zr S S Zr Si Si Zr S S Zr Si Si Zr S S Zr Si Si Zr S S Zr Si Si Zr S S Zr Si Si Zr S S Zr Si Si Zr S S Zr Si Si Zr S Fe Fe Fe Fe Fe Fe Fe Fe Fe Fe Fe Fe Fe Fe Fe Fe Fe Fe Fe Fe Fe Fe Fe Fe Fe Fe Fe Fe Fe Fe Fe Fe Fe Fe Fe Fe Fe Fe Fe Fe Fe Fe Fe Fe Fe Fe Fe Fe Fe Fe Fe Fe Fe Fe", "substrate_atoms": 48, "positions_from_the_learned_potential_A": [[1.77, 0.0, 6.91], [0.0, 1.77, 7.86], [7.09, 0.0, 10.02], [1.77, 1.77, 10.02], [1.77, 0.0, 12.18], [0.0, 1.77, 13.07], [1.77, 0.0, 15.05], [0.0, 1.77, 15.93], [0.0, 0.01, 18.09], [1.77, 1.77, 18.13], [1.72, 7.02, 20.29], [0.03, 1.93, 21.28], [1.77, 3.55, 6.91], [0.0, 5.32, 7.86], [7.09, 3.54, 10.02], [1.77, 5.32, 10.02], [1.77, 3.54, 12.18], [0.0, 5.32, 13.07], [1.77, 3.54, 15.05], [0.0, 5.32, 15.93], [0.0, 3.54, 18.1], [1.77, 5.31, 18.1], [1.82, 3.61, 20.29], [6.99, 5.29, 21.04], [5.32, 0.0, 6.91], [3.55, 1.77, 7.86], [3.54, 0.0, 10.02], [5.32, 1.77, 10.02], [5.32, 0.0, 12.18], [3.54, 1.77, 13.07], [5.32, 0.0, 15.05], [3.54, 1.77, 15.93], [3.54, 0.0, 18.1], [5.31, 1.77, 18.09], [5.35, 0.02, 20.23], [3.51, 1.61, 21.29], [5.32, 3.55, 6.91], [3.55, 5.32, 7.86], [3.54, 3.54, 10.02], [5.32, 5.32, 10.02], [5.32, 3.54, 12.18], [3.54, 5.32, 13.07], [5.32, 3.54, 15.05], [3.54, 5.32, 15.93], [3.54, 3.54, 18.09], [5.31, 5.31, 18.08], [5.28, 3.52, 20.23], [3.64, 5.33, 21.04], [4.54, 4.13, 33.41], [5.32, 5.31, 31.36], [4.54, 4.13, 29.31], [5.32, 5.31, 27.25], [4.54, 4.13, 25.2], [5.32, 5.31, 23.15], [5.32, 1.77, 33.41], [6.11, 2.95, 31.36], [5.32, 1.77, 29.31], [6.11, 2.95, 27.25], [5.32, 1.77, 25.2], [6.11, 2.95, 23.15], [2.17, 4.13, 33.41], [2.96, 5.31, 31.36], [2.17, 4.13, 29.31], [2.96, 5.31, 27.25], [2.17, 4.13, 25.2], [2.96, 5.31, 23.15], [2.96, 1.77, 33.41], [3.75, 2.95, 31.36], [2.96, 1.77, 29.31], [3.75, 2.95, 27.25], [2.96, 1.77, 25.2], [3.75, 2.95, 23.15], [3.75, 6.49, 33.41], [4.54, 0.59, 31.36], [3.75, 6.49, 29.31], [4.54, 0.59, 27.25], [3.75, 6.49, 25.2], [4.54, 0.59, 23.15], [6.9, 4.13, 33.41], [0.6, 5.31, 31.36], [6.9, 4.13, 29.31], [0.6, 5.31, 27.25], [6.9, 4.13, 25.2], [0.6, 5.31, 23.15], [0.6, 1.77, 33.41], [1.39, 2.95, 31.36], [0.6, 1.77, 29.31], [1.39, 2.95, 27.25], [0.6, 1.77, 25.2], [1.39, 2.95, 23.15], [1.39, 6.49, 33.41], [2.17, 0.59, 31.36], [1.39, 6.49, 29.31], [2.17, 0.59, 27.25], [1.39, 6.49, 25.2], [2.17, 0.59, 23.15], [6.11, 6.49, 33.41], [6.9, 0.59, 31.36], [6.11, 6.49, 29.31], [6.9, 0.59, 27.25], [6.11, 6.49, 25.2], [6.9, 0.59, 23.15]], "relaxed_positions_A": [[1.77, 0.0, 6.91], [0.0, 1.77, 7.86], [7.09, 0.0, 10.02], [1.77, 1.77, 10.02], [1.77, 0.0, 12.18], [0.0, 1.77, 13.07], [1.77, 0.0, 15.05], [0.0, 1.77, 15.93], [0.0, 0.01, 18.12], [1.77, 1.77, 18.14], [1.75, 7.06, 20.3], [0.01, 1.86, 21.3], [1.77, 3.55, 6.91], [0.0, 5.32, 7.86], [7.09, 3.54, 10.02], [1.77, 5.32, 10.02], [1.77, 3.54, 12.18], [0.0, 5.32, 13.07], [1.77, 3.54, 15.05], [0.0, 5.32, 15.93], [0.0, 3.54, 18.12], [1.77, 5.32, 18.12], [1.8, 3.57, 20.3], [7.03, 5.3, 21.13], [5.32, 0.0, 6.91], [3.55, 1.77, 7.86], [3.54, 0.0, 10.02], [5.32, 1.77, 10.02], [5.32, 0.0, 12.18], [3.54, 1.77, 13.07], [5.32, 0.0, 15.05], [3.54, 1.77, 15.93], [3.54, 0.01, 18.12], [5.32, 1.77, 18.11], [5.34, 0.01, 20.27], [3.54, 1.68, 21.3], [5.32, 3.55, 6.91], [3.55, 5.32, 7.86], [3.54, 3.54, 10.02], [5.32, 5.32, 10.02], [5.32, 3.54, 12.18], [3.54, 5.32, 13.07], [5.32, 3.54, 15.05], [3.54, 5.32, 15.93], [3.54, 3.53, 18.12], [5.32, 5.32, 18.11], [5.3, 3.53, 20.27], [3.6, 5.33, 21.13], [4.54, 4.13, 33.42], [5.32, 5.31, 31.36], [4.54, 4.13, 29.31], [5.32, 5.31, 27.27], [4.54, 4.14, 25.22], [5.32, 5.31, 23.05], [5.32, 1.77, 33.42], [6.11, 2.95, 31.36], [5.32, 1.77, 29.31], [6.11, 2.95, 27.28], [5.32, 1.77, 25.26], [6.11, 2.94, 23.25], [2.17, 4.13, 33.42], [2.96, 5.31, 31.36], [2.17, 4.13, 29.31], [2.96, 5.31, 27.28], [2.17, 4.13, 25.27], [2.95, 5.31, 23.24], [2.96, 1.77, 33.42], [3.75, 2.95, 31.36], [2.96, 1.77, 29.31], [3.75, 2.95, 27.28], [2.96, 1.78, 25.26], [3.75, 2.98, 23.19], [3.75, 6.49, 33.42], [4.54, 0.59, 31.36], [3.75, 6.49, 29.31], [4.54, 0.59, 27.28], [3.75, 6.5, 25.26], [4.54, 0.6, 23.25], [6.9, 4.13, 33.42], [0.6, 5.31, 31.36], [6.9, 4.13, 29.31], [0.6, 5.31, 27.28], [6.89, 4.13, 25.26], [0.61, 5.32, 23.24], [0.6, 1.77, 33.42], [1.39, 2.95, 31.36], [0.6, 1.77, 29.31], [1.39, 2.95, 27.29], [0.6, 1.75, 25.26], [1.38, 2.95, 23.26], [1.39, 6.49, 33.42], [2.17, 0.59, 31.36], [1.39, 6.49, 29.31], [2.17, 0.59, 27.29], [1.39, 6.49, 25.27], [2.18, 0.59, 23.26], [6.11, 6.49, 33.42], [6.9, 0.59, 31.36], [6.11, 6.49, 29.31], [6.9, 0.58, 27.28], [6.11, 6.48, 25.22], [6.9, 0.56, 23.18]], "largest_force_eV_per_A": 0.061}, "notes_on_the_results": {"warnings": ["ZrSiS has few states at its Fermi level, which its faces, strain or doping can therefore move, and it's calculated without spin–orbit coupling."]}, "run_times": ["structure search with the learned potential PET-MAD and D3 (102 atoms): 88 s on 16 vCPUs (AMD EPYC).", "r²SCAN+rVV10 relaxation of a slab in our DFT code, 3 runs (48 to 102 atoms): 33 to 660 s each on 16 vCPUs (AMD EPYC, Intel Xeon).", "r²SCAN+rVV10 single point of a slab in our DFT code (102 atoms): 962 s on 60 vCPUs (Intel Xeon).", "r²SCAN+rVV10 single point of a slab in our DFT code, 2 runs (48 to 54 atoms): 85 to 348 s each on 16 vCPUs (AMD EPYC, Intel Xeon)."]}